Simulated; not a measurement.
{"formula": "BaCuScTe2Se", "space_group": "Cmcm", "property": "relaxed structure and formation energy", "method": {"name": "r²SCAN+rVV10", "program": "dft", "known_error": "On compounds with a large volume per atom in our tests, it missed measured formation enthalpies by 0.06 eV per atom and volumes by 1.7% on average. Its competing phases and elements may have used any of our builds. Put on one zero, their energies agreed within 0.13 meV per atom in nine of ten, but about one magnetic run in fifty ended in another state."}, "notes": ["A learned potential took the relaxation's first steps, and DFT finished it. No distortion of lower symmetry was looked for, except any that an order of spins or orbitals brings, so the crystal may be unstable against one.", "The values with spin–orbit coupling rest on a further run, with no atom moved. All the others leave it out.", "The hull is built from a list of measured and predicted phases of these elements, in the same method. Most of those were relaxed by a learned potential and then loosely by DFT, which in a few left the potential's cell as it was.", "In our tests the cohesive energies of 22 transition metals missed by 0.4 eV per atom on average, and a compound carries its elements' errors in proportion.", "Our list of phases has no other structure of this formula, so none was compared.", "r²SCAN+rVV10 puts Cu's and Ag's filled d levels too high, so such a compound's gap is typically 0.6 to 1.1 eV too narrow, and can close.", "With spin–orbit coupling a gap in r²SCAN+rVV10 is usually too narrow, so it needn't be nearer the real one than the gap without."], "caution": "Some of these results are doubtful; see the notes after them.", "values": {"formation_energy_eV_per_atom": -1.491, "energy_above_hull_meV_per_atom": 4, "cohesive_energy_eV_per_atom": 4.54, "band_gap_eV": 0.52, "gap_is_direct": false, "least_direct_gap_eV": 0.89, "density_g_per_cm3": 5.95, "volume_Å3_per_atom": 26.98, "magnetic_order": "none", "formation_energy_with_spin_orbit_eV_per_atom": -1.485, "band_gap_with_spin_orbit_eV": 0.38, "least_direct_gap_with_spin_orbit_eV": 0.76, "dimensions_of_bonding": 3, "is_polar": false, "nearest_neighbours_Å": {"Cu–Se": 2.47, "Cu–Te": 2.59, "Sc–Se": 2.78, "Ba–Se": 3.29}, "neighbours": {"Ba": "2 Se at 3.29 Å and 6 Te at 3.52 Å", "Cu": "2 Se at 2.47 Å and 2 Te at 2.59 Å [CuSe₂Te₂ tetrahedron, angles 106 to 117°]", "Sc": "2 Se at 2.78 Å and 4 Te at 2.93 Å [ScSe₂Te₄ octahedron]", "Te": "1 Cu at 2.59 Å, 2 Sc at 2.93 Å and 3 Ba at 3.52 Å", "Se": "2 Cu at 2.47 Å (117° apart), 2 Sc at 2.78 Å and 2 Ba at 3.29 Å"}, "shortest_distances_of_other_pairs_Å": {"Cu–Sc": 3.4, "Ba–Cu": 3.81}, "lowest_mixture_of_other_formulas": [{"formula": "BaCuScTe3", "space_group": "Cmcm", "share_of_atoms": 0.667, "formation_energy_eV_per_atom": -1.368, "structure_is_from": "OQMD"}, {"formula": "BaCuScSe3", "space_group": "Cmcm", "share_of_atoms": 0.333, "formation_energy_eV_per_atom": -1.75, "structure_is_from": "OQMD"}], "energy_above_that_mixture_meV_per_atom": 4}, "structure": {"cell": {"a": 4.225, "b": 14.522, "c": 10.556}, "sites": [["Ba", "4c", 0, 0.2656, 0.25], ["Cu", "4c", 0, 0.5277, 0.25], ["Sc", "4a", 0, 0, 0], ["Te", "8f", 0, 0.3652, 0.5535], ["Se", "4c", 0, 0.9393, 0.25]], "relaxed_in": "r²SCAN+rVV10", "before_relaxation": {"source": "a calculated one from the Open Quantum Materials Database", "space_group": "Cmcm", "cell": {"a": 4.227, "b": 14.771, "c": 10.593}, "sites": [["Ba", "4c", 0, 0.2651, 0.25], ["Cu", "4c", 0, 0.5267, 0.25], ["Sc", "4a", 0, 0, 0], ["Te", "8f", 0, 0.3659, 0.5531], ["Se", "4c", 0, 0.9383, 0.25]]}}, "notes_on_the_results": {"notes": ["With a gap as narrow as this crystal's, r²SCAN+rVV10 can put the wrong valley lowest, as it does in Ge.", "Through its 6 Te and 2 Se, Ba shares faces with 2 Ba, edges with 4 Ba, 3 Cu and 6 Sc, and corners with 4 Cu and 4 Sc. Through its 2 Te and 2 Se, Cu shares edges with 3 Ba and 4 Sc, and corners with 4 Ba and 2 Cu (Cu–Se–Cu 117°). Through its 4 Te and 2 Se, Sc shares edges with 6 Ba, 4 Cu and 2 Sc, and corners with 4 Ba and 2 Sc (Sc–Se–Sc 143°).", "The formation energy is relative to bcc Ba, fcc Cu, hcp Sc (ferromagnetic in r²SCAN+rVV10, unlike the real metal; the moments lower that metal by about 40 meV per Sc atom), trigonal Te and trigonal Se.", "No moments survive from a start with parallel spins.", "The band gap is indirect, from Γ to the zone-boundary point k = (0, 1, 0). The least direct gap lies at Γ. Here k is in the reciprocal axes of the conventional cell."]}, "run_times": {"relaxation_and_ground_state": ["The learned potential PET-MAD, first guess at the structure, which DFT may not use (12 atoms): 20 s on 4 vCPUs (Intel Xeon).", "r²SCAN+rVV10 single point, 3 runs (12 atoms): from 19 s (144 k-points) to 28 s (48 k-points, spin-polarised) on 4 vCPUs (AMD EPYC), summing to 67 s.", "r²SCAN+rVV10 single point (12 atoms, 192 k-points): 11 s on 16 vCPUs (AMD EPYC).", "r²SCAN+rVV10 relaxation (12 atoms, 81 k-points, 6 steps): 15 s on 16 vCPUs (AMD EPYC).", "r²SCAN+rVV10 single point with band energies (12 atoms, 96 k-points, bands at 99 k-points): 15 s on 16 vCPUs (AMD EPYC).", "r²SCAN+rVV10 single point with band energies (12 atoms, 96 k-points, bands at 8 k-points): 24 s on 4 vCPUs (AMD EPYC).", "r²SCAN+rVV10+SOC single point with band energies, 2 runs (12 atoms, 48 k-points): 19 s (with a search for the band edges over many further k-points) and 20 s (bands at 10 k-points) on 16 vCPUs (AMD EPYC).", "Together these used 29 vCPU-minutes."]}}